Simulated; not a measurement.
{"material": "amorphous SiO₂/largely crystalline HfO₂ with an oxide layer of 75% Lu and 25% Ba", "family": "dipole layers between amorphous silica and largely crystalline hafnia", "design": {"dopant": "Lu", "codopant": "Ba", "share": 25}, "added_cations_1e14_per_cm2": {"Ba": 1.81, "Lu": 5.44}, "method": "Learned potentials made this structure. NEP89 quenched the two films, and PET-MAD relaxed them, and then, with every mass set to 25 u, melted the middle of the stack at 5000 K, held it at 3200 K for 4.5 ps, cooled it to 1400 K in 9 ps and then to 100 K, and relaxed it. r²SCAN at 500 eV (PAW, Γ point, dipole correction) then relaxed it for up to 12 steps, towards 0.12 eV/Å. Atoms tagged 0 stayed where the potentials put them, and those tagged 2 moved as one body. The undoped stacks' and crystalline oxides' values were calculated beforehand in the DFT code, with the same PAW files. A threshold shift is the vacuum step of a blank, which is the same stack with a layer of HfO₂, less this stack's.", "check_against_measurements": "This method missed its check: for six elements, differences between mean shifts were 0.32 V off, where 0.25 was allowed and predicting no change gives 0.44. That supports a large change's direction, and not its size. The other quantities are unchecked. No measured shift was compared for Ba. No measured shift was compared for Lu.", "limits": "There is no silicon channel, gate metal or fixed charge, and the layer was put at the interface by hand. The potentials have no explicit long-range electrostatics. PET-MAD's energies favour large dipoles more than r²SCAN's do, so it probably exaggerates differences between layers. The slab's free faces can set its gap. The melt's height is fixed by an assumed volume for each oxide, which the added thickness mostly repeats.", "note": "This is one small glass. Its step scatters from glass to glass by 0.6 to 1.2 V, depending on the layer, so only the mean of many is a prediction. A state's shares are as the DFT code divides it among the atoms, and another division would give other shares.", "zero_of_the_shifts": "The blank only adds HfO₂ to HfO₂, which should shift nothing, yet its vacuum step lies 0.26 ± 0.05 V from that of the stack with no layer, for an unknown cause. So the zero of these shifts is unsure by about that much, and those from the blank were mostly more negative than the measured ones.", "threshold_shift_of_all_cells_V": {"mean": -0.548, "standard_error": 0.073, "cells": 128, "mean_from_the_stack_with_no_layer": -0.284}, "r2SCAN": {"vacuum_step_hafnia_less_silica_eV": -0.916, "slab_gap_eV": 4.213, "highest_filled_state_shares": {"Si": 0.0, "O": 0.91, "Hf": 0.04, "Lu": 0.04, "Ba": 0.0}, "lowest_empty_state_shares": {"Si": 0.0, "O": 0.4, "Hf": 0.6, "Lu": 0.0, "Ba": 0.0}, "threshold_shift_V": -0.476, "largest_force_left_eV_per_angstrom": 0.17, "dopants": {"Ba": {"effective_coordination_number": 5.35, "oxygen_bond_angstrom": 2.768, "share_of_its_oxygens_on_Si": 0.67, "share_of_its_oxygens_on_Hf": 0.5}, "Lu": {"effective_coordination_number": 5.28, "oxygen_bond_angstrom": 2.2, "share_of_its_oxygens_on_Si": 0.3, "share_of_its_oxygens_on_Hf": 0.73}}, "Si_O_Si_bridges": 44, "oxygens_on_one_Si": 9, "O_O_bonds": 0}, "structure_from_the_learned_potentials": {"cell_angstrom": [10.5, 10.5, 29.0], "elements": "Si O O O O O O O O O Si Si O Si O O O O O Si O O Si Si Si O O Si O O O O O Si Si Si Si O O O Si O Si O O Si O Si O O O O O O O Si Si O O Si O Si Si O O Si O O O O O Si Hf Hf O Hf Hf O O O Hf O Hf O O O O O O O O O O O Hf Hf O O O O O O O O O O O Hf O O O Hf O Hf Hf O Hf O O Hf O Hf Hf O O Hf O O Hf O O Hf Hf O Hf O O O Hf O Hf O O Hf Lu Ba O Lu O O O O O Lu Ba Lu O O Lu O O O Lu", "tags": "0100100000001111101000011001101000111101010101101010101100100110000111101112121222122222222111221122211212211212121112121222111221112121111212211111111111111111111", "positions_angstrom": [[1.001, 0.464, 6.199], [1.05, 9.026, 9.733], [0.733, 9.462, 5.573], [10.414, 1.648, 5.858], [2.704, 6.752, 10.497], [9.079, 9.995, 8.536], [3.467, 5.588, 7.411], [7.79, 6.24, 5.211], [2.524, 7.428, 5.586], [0.857, 7.606, 7.524], [3.625, 1.691, 6.663], [9.263, 5.832, 5.794], [10.163, 2.53, 12.08], [4.299, 9.555, 11.752], [8.16, 0.808, 12.195], [6.121, 4.345, 10.811], [7.16, 6.526, 11.643], [1.061, 4.887, 7.761], [0.466, 0.864, 16.974], [0.24, 6.236, 8.154], [2.949, 3.075, 7.15], [9.174, 3.035, 7.891], [0.988, 7.881, 5.922], [7.614, 4.957, 11.334], [2.676, 5.144, 10.9], [4.939, 6.402, 5.263], [7.831, 2.153, 5.833], [1.648, 0.873, 15.831], [0.052, 6.348, 9.734], [4.55, 7.909, 7.343], [4.802, 2.242, 9.931], [6.599, 3.22, 7.891], [0.977, 0.293, 7.805], [2.572, 4.368, 8.024], [9.179, 1.581, 11.18], [0.119, 10.238, 9.088], [0.099, 6.105, 11.324], [7.464, 8.91, 10.365], [10.41, 6.859, 5.201], [5.472, 8.41, 11.991], [3.802, 6.824, 6.378], [8.148, 2.232, 10.054], [9.294, 2.764, 6.267], [8.218, 4.727, 9.767], [5.089, 1.95, 5.995], [6.472, 7.722, 10.881], [2.699, 4.204, 9.588], [7.906, 3.385, 8.868], [1.199, 10.129, 14.868], [3.947, 0.714, 7.896], [4.408, 10.368, 13.101], [9.305, 6.053, 7.418], [10.366, 0.713, 10.367], [6.349, 5.993, 7.373], [3.742, 4.269, 11.74], [5.025, 3.281, 11.234], [7.565, 9.588, 8.867], [6.233, 4.165, 5.436], [0.631, 7.541, 11.885], [6.339, 5.727, 5.766], [6.504, 0.295, 8.641], [4.996, 0.798, 9.17], [1.77, 8.108, 10.859], [2.498, 0.951, 5.751], [7.126, 8.416, 7.848], [6.422, 2.822, 6.304], [9.533, 4.225, 5.542], [9.309, 5.53, 12.001], [5.588, 7.203, 9.643], [5.233, 2.383, 12.519], [4.543, 10.203, 10.294], [5.906, 7.376, 8.078], [1.518, 2.77, 19.651], [8.785, 3.372, 19.725], [8.55, 1.255, 17.354], [8.722, 7.025, 23.37], [3.447, 5.379, 18.44], [1.719, 8.279, 21.786], [10.228, 6.9, 19.036], [1.722, 0.305, 21.98], [3.471, 9.691, 22.269], [5.221, 8.279, 21.788], [6.741, 1.775, 16.647], [10.475, 5.875, 23.793], [3.471, 3.068, 23.741], [8.722, 5.553, 21.984], [10.472, 8.315, 23.742], [5.22, 3.029, 21.784], [6.968, 3.067, 23.74], [6.971, 8.318, 23.745], [3.473, 0.628, 23.794], [3.417, 6.836, 19.8], [6.296, 0.871, 14.969], [6.939, 4.272, 20.04], [3.472, 4.44, 22.269], [10.472, 9.69, 22.272], [10.126, 1.753, 19.616], [4.907, 3.944, 18.208], [10.472, 3.067, 23.738], [6.971, 0.628, 23.799], [1.722, 3.03, 21.784], [1.874, 6.135, 17.487], [3.249, 4.12, 20.094], [3.472, 5.878, 23.796], [3.277, 1.607, 19.473], [8.721, 8.28, 21.788], [5.224, 0.304, 21.98], [8.644, 0.347, 19.277], [8.877, 2.493, 14.911], [5.22, 5.554, 21.981], [1.263, 3.4, 17.841], [6.971, 9.69, 22.274], [8.024, 6.586, 16.917], [1.723, 7.025, 23.368], [5.176, 2.655, 19.628], [7.728, 4.012, 12.7], [6.808, 8.166, 16.774], [8.721, 0.303, 21.985], [3.148, 0.708, 16.394], [5.222, 1.775, 23.368], [0.062, 4.234, 20.23], [8.721, 1.776, 23.369], [5.221, 7.025, 23.37], [6.97, 5.878, 23.794], [2.262, 9.159, 17.866], [3.733, 10.496, 18.249], [7.242, 9.578, 20.194], [10.472, 0.628, 23.795], [1.723, 1.777, 23.367], [1.292, 2.288, 15.066], [8.508, 9.124, 18.008], [8.665, 7.922, 19.725], [6.97, 4.441, 22.269], [10.199, 9.478, 20.098], [10.473, 4.441, 22.268], [5.45, 8.187, 15.305], [10.365, 4.667, 15.575], [0.072, 7.678, 16.086], [5.122, 7.925, 19.633], [1.724, 5.555, 21.977], [10.136, 2.791, 16.555], [3.468, 8.318, 23.739], [8.721, 3.029, 21.785], [10.293, 6.047, 17.079], [6.776, 5.086, 17.85], [2.216, 1.577, 12.744], [7.883, 9.168, 15.383], [9.814, 9.605, 16.168], [1.27, 5.004, 11.724], [5.354, 9.137, 18.018], [7.333, 1.834, 19.679], [5.408, 1.307, 18.066], [3.651, 9.45, 20.107], [7.108, 2.143, 13.454], [2.708, 8.071, 15.59], [1.599, 8.094, 19.519], [2.757, 9.04, 11.727], [9.014, 4.131, 17.863], [9.718, 3.962, 13.597], [6.941, 6.982, 19.515], [6.671, 3.622, 16.283], [5.057, 6.522, 17.801], [6.263, 9.499, 13.989]]}, "structure_after_r2SCAN": {"cell_angstrom": [10.5, 10.5, 29.0], "elements": "Si O O O O O O O O O Si Si O Si O O O O O Si O O Si Si Si O O Si O O O O O Si Si Si Si O O O Si O Si O O Si O Si O O O O O O O Si Si O O Si O Si Si O O Si O O O O O Si Hf Hf O Hf Hf O O O Hf O Hf O O O O O O O O O O O Hf Hf O O O O O O O O O O O Hf O O O Hf O Hf Hf O Hf O O Hf O Hf Hf O O Hf O O Hf O O Hf Hf O Hf O O O Hf O Hf O O Hf Lu Ba O Lu O O O O O Lu Ba Lu O O Lu O O O Lu", "tags": "0100100000001111101000011001101000111101010101101010101100100110000111101112121222122222222111221122211212211212121112121222111221112121111212211111111111111111111", "positions_angstrom": [[1.001, 0.464, 6.199], [1.025, 9.024, 9.714], [0.733, 9.462, 5.573], [10.414, 1.648, 5.858], [2.678, 6.754, 10.471], [9.079, 9.995, 8.536], [3.467, 5.588, 7.411], [7.79, 6.24, 5.211], [2.524, 7.428, 5.586], [0.857, 7.606, 7.524], [3.625, 1.691, 6.663], [9.263, 5.832, 5.794], [10.206, 2.594, 11.951], [4.254, 9.568, 11.677], [8.166, 0.906, 12.239], [6.094, 4.373, 10.774], [7.126, 6.53, 11.646], [1.061, 4.887, 7.761], [0.455, 0.887, 16.882], [0.24, 6.236, 8.154], [2.949, 3.075, 7.15], [9.174, 3.035, 7.891], [0.988, 7.881, 5.922], [7.587, 4.967, 11.314], [2.664, 5.153, 10.89], [4.939, 6.402, 5.263], [7.831, 2.153, 5.833], [1.549, 0.724, 15.667], [0.044, 6.362, 9.724], [4.55, 7.909, 7.343], [4.798, 2.225, 9.951], [6.599, 3.22, 7.891], [0.977, 0.293, 7.805], [2.572, 4.368, 8.024], [9.166, 1.611, 11.171], [0.107, 10.247, 9.09], [0.082, 6.125, 11.31], [7.445, 8.913, 10.363], [10.41, 6.859, 5.201], [5.41, 8.41, 11.948], [3.802, 6.824, 6.378], [8.126, 2.226, 10.034], [9.294, 2.764, 6.267], [8.205, 4.734, 9.755], [5.089, 1.95, 5.995], [6.452, 7.726, 10.875], [2.684, 4.196, 9.589], [7.906, 3.385, 8.868], [0.924, 10.031, 14.752], [3.947, 0.714, 7.896], [4.361, 10.452, 12.973], [9.305, 6.053, 7.418], [10.336, 0.706, 10.363], [6.349, 5.993, 7.373], [3.736, 4.294, 11.731], [5.029, 3.297, 11.231], [7.565, 9.588, 8.867], [6.233, 4.165, 5.436], [0.613, 7.553, 11.876], [6.339, 5.727, 5.766], [6.504, 0.295, 8.641], [5.0, 0.796, 9.159], [1.743, 8.111, 10.836], [2.498, 0.951, 5.751], [7.126, 8.416, 7.848], [6.422, 2.822, 6.304], [9.533, 4.225, 5.542], [9.276, 5.565, 11.954], [5.582, 7.187, 9.635], [5.23, 2.441, 12.541], [4.51, 10.157, 10.209], [5.906, 7.376, 8.078], [1.225, 2.502, 19.51], [8.522, 3.208, 19.497], [8.444, 0.825, 17.08], [8.425, 6.763, 23.175], [2.933, 5.014, 18.238], [1.421, 8.017, 21.59], [9.809, 6.643, 18.876], [1.424, 0.043, 21.785], [3.174, 9.429, 22.074], [4.924, 8.017, 21.592], [6.564, 1.523, 16.793], [10.177, 5.613, 23.598], [3.174, 2.806, 23.546], [8.424, 5.291, 21.789], [10.174, 8.053, 23.547], [4.922, 2.767, 21.589], [6.67, 2.805, 23.545], [6.673, 8.056, 23.55], [3.175, 0.366, 23.599], [2.991, 6.468, 19.654], [6.242, 0.766, 15.002], [6.683, 4.085, 19.828], [3.174, 4.178, 22.074], [10.174, 9.428, 22.077], [9.881, 1.562, 19.4], [4.516, 3.657, 17.96], [10.175, 2.805, 23.543], [6.673, 0.366, 23.604], [1.424, 2.768, 21.589], [1.474, 6.157, 17.424], [3.033, 3.801, 19.962], [3.175, 5.616, 23.601], [2.915, 1.3, 19.345], [8.423, 8.018, 21.592], [4.926, 0.042, 21.785], [8.454, 0.1, 19.068], [8.959, 2.475, 14.768], [4.923, 5.292, 21.786], [1.386, 3.45, 17.8], [6.674, 9.428, 22.079], [7.681, 6.304, 16.695], [1.426, 6.763, 23.172], [4.7, 2.431, 19.438], [7.712, 4.002, 12.659], [6.593, 7.974, 16.655], [8.423, 0.041, 21.79], [3.029, 0.35, 16.167], [4.925, 1.513, 23.173], [-0.197, 4.003, 20.046], [8.424, 1.514, 23.174], [4.923, 6.763, 23.175], [6.672, 5.616, 23.599], [1.832, 9.009, 17.71], [3.422, 10.204, 18.102], [7.011, 9.417, 20.006], [10.175, 0.366, 23.6], [1.425, 1.515, 23.172], [1.355, 2.185, 14.93], [8.245, 8.869, 17.847], [8.297, 7.701, 19.568], [6.672, 4.179, 22.074], [9.917, 9.232, 19.913], [10.175, 4.179, 22.073], [5.194, 8.093, 15.222], [10.419, 4.609, 15.455], [-0.282, 7.591, 15.904], [4.667, 7.556, 19.418], [1.427, 5.293, 21.782], [10.134, 2.752, 16.365], [3.17, 8.056, 23.544], [8.423, 2.767, 21.59], [9.926, 5.981, 16.899], [6.334, 4.894, 17.707], [2.291, 1.67, 12.637], [7.693, 8.932, 15.259], [9.592, 9.587, 15.997], [1.258, 5.031, 11.727], [4.994, 8.833, 17.865], [7.14, 1.679, 19.125], [5.032, 1.026, 17.996], [3.313, 9.115, 19.912], [7.069, 2.165, 13.584], [2.412, 7.876, 15.492], [1.238, 7.776, 19.282], [2.729, 9.034, 11.696], [8.959, 3.906, 17.652], [9.743, 3.977, 13.462], [6.576, 6.805, 19.177], [6.589, 3.331, 16.253], [4.57, 6.208, 17.64], [6.076, 9.428, 13.978]]}, "run_times": ["melt and quench of 2 cells with the learned potential PET-MAD, 64 runs (163 atoms): 1,997 to 6,034 s each on 4 vCPUs (AMD EPYC, Intel Xeon).", "r²SCAN relaxation, 128 runs (163 atoms): 150 to 2,032 s each on 16 vCPUs (AMD EPYC, Intel Xeon).", "HSE06 single point, 4 runs (163 atoms): 460 to 1,134 s each on 16 vCPUs (AMD EPYC, Intel Xeon)."]}